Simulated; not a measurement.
{"formula": "C9H17NO2", "space_group": "P-1", "property": "orbital make-up of the electronic states", "method": {"name": "r²SCAN+rVV10, with Löwdin's projections of the states", "program": "our DFT code", "known_error": "In our tests on 61 crystals, our DFT code and VASP agreed within 0.05 eV on a centre and 1 point on a share nine times in ten, but another choice of orbitals often changes a share by 10 to 60% of itself, and typically moves a centre by 0.1 eV, or by 0.3 for an early metal's d and 0.7 for a metal's p."}, "notes": ["Our DFT code projects the states on free atoms' orbitals, made orthogonal by Löwdin's method, and our own script averages over energy, so counts and shares are approximate.", "A shell's centre is the mean energy of the middle 80% of its filled states, over all its element's atoms, and its marks are the means around their 10% and 90% points. Its count includes its share of the bonds, so a formally empty shell has one too.", "What a shell has below the lowest energy that is counted, as in the 2s bands of N, O and F, is left out, so its count can be short.", "Energies are from the valence-band top, and states are counted down to −12 eV. A shell may have gaps between its marks, so its centre is a mean and needn't be a level. Weight in a distant band can pull a mark far out, and the centre too.", "The shares of the highest filled and the lowest empty state are means over any states that are degenerate with them. Those within 0.3 eV can differ, since a flatter band nearby can outweigh that state.", "The rest of the states lies in shells that aren't named, such as most elements' outer s, or in no orbital, as between the atoms.", "The remaining notes are on the crystal's structure and ground state.", "In a crystal of molecules, the gap in r²SCAN+rVV10 was typically 35 to 45% narrower than by G₀W₀ in our tests."], "values": {"filled_shells": {"C 2p": {"electrons_per_atom": 2.9, "centre_eV": -4.31, "lower_mark_eV": -8.3, "upper_mark_eV": -1.8}, "H 1s": {"electrons_per_atom": 0.7, "centre_eV": -4.83, "lower_mark_eV": -9.4, "upper_mark_eV": -1.8}, "O 2p": {"electrons_per_atom": 4.7, "centre_eV": -2.35, "lower_mark_eV": -6.3, "upper_mark_eV": -0.1}, "N 2p": {"electrons_per_atom": 4.0, "centre_eV": -6.89, "lower_mark_eV": -9.1, "upper_mark_eV": -3.3}}, "shares_within_0.3_eV_of_the_valence_band_top_percent": {"O 2p": 81, "C 2p": 11, "H 1s": 3, "N 2p": 3, "the rest": 2}, "shares_within_0.3_eV_of_the_conduction_band_bottom_percent": {"C 2p": 45, "O 2p": 25, "H 1s": 14, "N 2p": 1, "the rest": 15}, "shares_of_the_highest_filled_state_percent": {"O 2p": 62, "C 2p": 25, "H 1s": 6, "N 2p": 4, "the rest": 3}, "shares_of_the_lowest_empty_state_percent": {"C 2p": 41, "O 2p": 21, "H 1s": 19, "N 2p": 1, "the rest": 18}}, "structure": {"cell": {"a": 5.233, "b": 6.257, "c": 13.526, "alpha": 93.66, "beta": 99.61, "gamma": 106.22}, "sites": [["C", "2i", 0.0471, 0.2635, 0.4231], ["C", "2i", 0.1316, 0.2861, 0.2378], ["C", "2i", 0.1665, 0.4035, 0.3441], ["C", "2i", 0.1623, 0.7964, 0.8209], ["C", "2i", 0.1847, 0.1784, 0.903], ["C", "2i", 0.2642, 0.8141, 0.5961], ["C", "2i", 0.2712, 0.1431, 0.7268], ["C", "2i", 0.2988, 0.0511, 0.8286], ["C", "2i", 0.399, 0.0558, 0.6457], ["H", "2i", 0.0802, 0.5441, 0.3374], ["H", "2i", 0.0417, 0.7771, 0.9618], ["H", "2i", 0.0569, 0.1221, 0.6977], ["H", "2i", 0.1266, 0.1195, 0.4301], ["H", "2i", 0.1232, 0.3672, 0.4962], ["H", "2i", 0.1051, 0.5467, 0.9148], ["H", "2i", 0.2192, 0.1465, 0.2396], ["H", "2i", 0.2489, 0.4072, 0.1952], ["H", "2i", 0.2858, 0.7108, 0.7859], ["H", "2i", 0.3323, 0.7992, 0.5244], ["H", "2i", 0.3387, 0.6969, 0.6409], ["H", "2i", 0.3836, 0.479, 0.3729], ["H", "2i", 0.3696, 0.7752, 0.9649], ["H", "2i", 0.364, 0.3247, 0.7421], ["H", "2i", 0.3936, 0.1651, 0.586], ["H", "2i", 0.3857, 0.9195, 0.3242], ["H", "2i", 0.5145, 0.0813, 0.8604], ["O", "2i", 0.0049, 0.2663, 0.8684], ["O", "2i", 0.2783, 0.1868, 0.9963], ["N", "2i", 0.1714, 0.7217, 0.9238]], "relaxed_in": "r²SCAN+rVV10", "starting_structure": "a measured one from the Crystallography Open Database"}, "ground_state": {"method": "r²SCAN+rVV10", "program": "our DFT code", "energy_above_hull_meV_per_atom": 78, "magnetic_order": "none"}, "notes_on_the_results": {"notes": ["The remaining notes are on the crystal's structure and ground state.", "Its volume ends 6% smaller than in the measured structure from which it began. The calculation leaves out thermal and zero-point expansion."]}, "run_times": {"this_property": ["Our DFT code, r²SCAN+rVV10 single point with density of states (58 atoms, 75 k-points, 550-point k-mesh for the density of states): 2.7 min on 16 vCPUs (Intel Xeon)."]}}